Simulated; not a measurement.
{"formula": "Sr3Co2O4Cl2", "space_group": "I4/mmm", "property": "lattice thermal conductivity", "of": {"temperature_K": 600}, "method": {"name": "the phonons' Boltzmann equation with three-phonon, four-phonon and isotope scattering but none by spins, and wave-like tunnelling between branches, on forces from r²SCAN+U", "program": "The DFT code, phono3py 4.13 and FourPhonon 1.3, with our own scripts for the force constants", "known_error": "Our test against measurement left out runs that failed such a check."}, "notes": ["The crystal is taken as perfectly ordered, and any mixing of its elements on one kind of site, as in a solid solution, would usually lower the conductivity, and greatly if their masses differ widely.", "An element's sites are numbered in the order in which the structure lists them.", "Wavevectors q are in the reciprocal axes of the conventional cell.", "The remaining notes are on the crystal's structure and ground state.", "In our tests on oxides, the gap in r²SCAN with a U missed measured ones by 0.5 eV on average, and was about as often too wide as too narrow.", "r²SCAN+U can choose the wrong magnetic order, or give one to a crystal that really has none."], "caution": "Some of these results are doubtful; see the notes after them.", "values": {"conductivity_W_per_m_K": null}, "structure": {"cell": {"a": 4.013, "c": 22.365}, "sites": [["Sr", "2a", 0, 0, 0], ["Sr", "4e", 0, 0, 0.1505], ["Co", "4e", 0, 0, 0.4249], ["O", "8g", 0, 0.5, 0.0768], ["Cl", "4e", 0, 0, 0.2973]], "relaxed_in": "r²SCAN+U (U = 2.3 eV on Co)", "starting_structure": "a calculated one from the Materials Project"}, "ground_state": {"method": "r²SCAN+U", "program": "dft", "energy_above_hull_meV_per_atom": 26, "magnetic_order": "antiferromagnetic"}, "notes_on_the_results": {"notes": ["Those differ slightly, which adds to the error of any difference between the runs, and can by itself fail a check.", "The conductivity isn't settled, since the fitted force constants miss the cubic forces by 28.0%, where the limit is 25%. That is a failure of the fit, which in a magnet or a metal can come of the electrons changing their state as the atoms move.", "The solution itself came to 1.89 W/(m K), as a mean over directions. That and the figures below may be far off, and count as no values. The force constants were fitted to the forces in 42 randomly displaced supercells, with Born charges found by perturbation theory with PBEsol+U, on the crystal as relaxed in that, with a U of 3.32 eV on Co.", "By direction, the solution came to 2.49 W/(m K) in the plane of a and b, and 0.69 along c.", "The forces are those of the antiferromagnetic state that was calculated, at 0 K. Its spins or orbitals then have less symmetry than the crystal, so the fit averages the force constants over their domains, and misses the harmonic forces by 7.0%. Heat that the spins carry is left out, and so is their scattering of phonons. That scattering would lower the lattice's part, above all where the spins are disordered. In our test at 300 K, MnF₂, MnO and MnTe, and NiO and Fe₂O₃ with a U, came out at 0.7 to 1.4 times their measured conductivities, but Cr₂O₃ at 3.4 times.", "The heat capacity is 2.45 MJ/(m³ K). In displacements as large as classical thermal motion's, the cubic forces are 25% of the harmonic ones. The strongest bonds set that figure, which says little of a loosely held atom. Over all the modes, most of which carry little heat, the phonons' widths are on average 7.2% of their frequencies. Four-phonon collisions make 14% of the scattering of those that carry the heat.", "Half of the heat is carried by phonons below 85 cm⁻¹, and nine tenths below 354, in a spectrum that reaches 611. Half is carried by free paths of over 3.0 nm, in modes that hold 3.0% of the heat capacity. Half is carried by phonons that are faster than 2.7 km/s, and half by those that live longer than 1.3 ps. These medians follow whichever modes still carry the heat, so more scattering can raise them. Those figures are of the mean over directions. In the worst one, half of the heat is carried by modes that hold 0.23% of the heat capacity, and the carriers' velocities have a median component that way of 1.4 km/s, and their lifetimes a median of 3.7 ps. In the best, those are 2.1%, 2.5 km/s and 1.2 ps.", "By frequency, in steps of 50 cm⁻¹ from zero, the shares of the heat are 27, 29, 13, 6, 7, 4, 3, 3 and 3%, with 4% above 450. By branch, counted from the lowest at each wavevector, the first 6 carry 11, 25, 14, 6, 3 and 3%, and the other 27 together 37%.", "These are the 8 modes with the largest shares of the heat on this mesh of 726 wavevectors, each with its number of equivalent wavevectors, its frequency, speed and lifetime, and their joint share: branch 2 at q = (1/11, 0, 0), ×4, 31 cm⁻¹, 4.0 km/s, 14 ps, 4.1%; branch 2 at q = (1/11, 0, 1/3), ×8, 34 cm⁻¹, 3.9 km/s, 9.0 ps, 3.8%; branch 3 at q = (1/11, 0, 1/3), ×8, 47 cm⁻¹, 5.2 km/s, 3.8 ps, 3.0%; branch 3 at q = (1/11, 0, 0), ×4, 43 cm⁻¹, 5.5 km/s, 4.5 ps, 2.5%; branch 4 at q = (1/11, 1/11, 1/3), ×8, 70 cm⁻¹, 5.2 km/s, 2.5 ps, 1.7%; branch 1 at q = (1/11, 0, 0), ×4, 20 cm⁻¹, 2.7 km/s, 11 ps, 1.5%; branch 2 at q = (1/11, 0, 2/3), ×8, 40 cm⁻¹, 3.4 km/s, 5.7 ps, 1.4%; branch 2 at q = (2/11, 1/11, 1/3), ×16, 54 cm⁻¹, 3.7 km/s, 2.5 ps, 1.4%. The modes nearest Γ also stand for the longer waves that the mesh misses, so their shares, and those of the lowest frequencies, depend on the mesh.", "It would be 14% higher without four-phonon scattering, the same with one isotope of each element, and the same by relaxation times. Tunnelling between modes gives 22% of it, or 0.42 W/(m K), which is left out of the shares of the heat above. Our own correction for the longest sound waves, which phono3py's mesh samples poorly, gives 7% of the conductivity. In grains of 100 nm, whose walls scatter every phonon, it is 1.75 W/(m K), or 93% as much. That includes 0.42 W/(m K) of tunnelling, which was calculated again with the walls' scattering added to the modes' widths. Of the heat in those grains, tunnelling aside, half is carried below 97 cm⁻¹ and nine tenths below 383, and the lowest three branches carry 45%. With tunnelling, the conductivity within such a grain is 2.32 W/(m K) along a, 2.32 along b and 0.62 along c. Tunnelling isn't calculated again for the mean values without four-phonon scattering and with one isotope of each element, but is held at 0.42 W/(m K).", "By the fitted force constants, the lowest optical mode at Γ is 68 cm⁻¹, moving the atoms mostly perpendicular to c, with 62% of its kinetic energy on Sr (62% on Sr2), 19% on Co and 10% on Cl; and the lowest mode of the waves that double the cell, at the zone-boundary point q = (0, 0, 1), is 32 cm⁻¹, moving the atoms mostly perpendicular to c, with 54% of its kinetic energy on Sr (30% on Sr2 and 23% on Sr1), 27% on Co and 14% on O. Under 40 cm⁻¹ the fit can be off by tens of cm⁻¹, and can hide a weak instability. A mode can be low because its atoms are heavy, so these shares needn't show which atom is held most loosely.", "At 600 K its phonons are strongly damped. Heat then also shifts their frequencies, which is left out, and can change the value by a third or more.", "In its harmonic spectrum, by frozen waves, a mode at Γ or on the zone's boundary is too soft, beside the calculation's noise, to be sure of its frequency or that it's real."]}, "run_times": {"this_property": ["Drawing of randomly displaced supercells: 1 s on 4 vCPUs (AMD EPYC).", "r²SCAN+U single point, 41 runs (spin-polarised): from 46 s (66 atoms, 3 k-points) to 13 min (110 atoms, 6 k-points) on 16 vCPUs (AMD EPYC), summing to 2.7 h.", "r²SCAN+U single point (110 atoms, 2 k-points, spin-polarised): 2.4 min on 32 vCPUs (AMD EPYC).", "r²SCAN+U single point, 3 runs (spin-polarised): from 16 min (66 atoms, 3 k-points) to 29 min (88 atoms, 2 k-points) on 16 vCPUs (AMD EPYC), summing to 64 min.", "r²SCAN+U single point (88 atoms, 4 k-points, spin-polarised): 40 min on 32 vCPUs (Intel Xeon).", "r²SCAN+U single point, with its SCF unconverged (88 atoms, 4 k-points, spin-polarised): 13 min on 16 vCPUs (AMD EPYC).", "PBEsol+U single point, 4 runs (22 atoms, spin-polarised): from 11 s (20 k-points, light settings) to 16 s (32 k-points) on 4 vCPUs (AMD EPYC), summing to 53 s.", "PBEsol+U single point (22 atoms, 189 k-points, spin-polarised): 16 s on 16 vCPUs (AMD EPYC).", "PBEsol+U search for the lowest filling of the orbitals, 2 runs (22 atoms, spin-polarised, light settings): 8 s (15 k-points) and 3.3 min (9 k-points) on 4 vCPUs (AMD EPYC).", "PBEsol+U relaxation (22 atoms, 32 k-points, spin-polarised, 6 steps): 17 s on 16 vCPUs (AMD EPYC).", "PBEsol+U single point with band energies, 2 runs (22 atoms, 189 k-points, spin-polarised): 18 s (bands at 16 k-points) and 24 s (bands at 44 k-points) on 16 vCPUs (AMD EPYC).", "PBEsol+U DFPT permittivity and Born charges with their ground state (22 atoms, 48 k-points, 256-point k-mesh for the field's response in a reduced basis, spin-polarised): 8.3 min on 16 vCPUs (AMD EPYC).", "phono3py and FourPhonon, phonon Boltzmann transport with three-phonon scattering and randomly sampled four-phonon processes, after a fit of force constants to given forces (11 atoms, 726 three-phonon q-points): 2.9 min on 16 vCPUs (AMD EPYC).", "Together these used 90 vCPU-hours."]}}